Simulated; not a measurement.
{"step": "CH3OH* → CH3O* + H*", "covered_by": "chd*, 2 in the cell, or 1.2 a nm²", "abbreviations": {"chd": "1,3-cyclohexadiene, C6H8"}, "face": "Ru(10-15)", "about": "Part of a network of reactions for the thermal atomic layer deposition of Ru on itself. The slab was cut from the crystal at rev-vdW-DF2's lattice (a = 2.711, c = 4.276 Å), and is 7.2 Å thick, with its lowest 50% of atoms held. It has narrow (0001) terraces, between steps of both close-packed sorts. In rev-vdW-DF2's tests of this slab with Cl, CO and an adatom, a finer k-mesh than the energies' moved an energy of adsorption by up to 0.01 eV (0.6%), a wider cell (where the site was the same) by 0.01 eV (0.6%), and more held layers by 0.13 eV (7.0%), where the percentages are of those energies' mean size.", "method": "Plane-wave PAW DFT in our DFT code. rev-vdW-DF2 made the structures and vibrations, from starts that learned potentials proposed, and r²SCAN+rVV10, optB88-vdW and RPBE are single points on those structures. optB88-vdW is close kin to rev-vdW-DF2, so their agreement shows little. RPBE has no dispersion, so it binds large fragments too weakly, to the slab and to each other. A star marks what is adsorbed. Energies are electronic, with no zero-point energy unless they say so. PET-MAD ran with D3 dispersion. The slab is Ru100, with its lowest 50 atoms held, in a cell of 1.69 nm² by 25 Å, with a dipole correction. Its k-mesh is 2×2 shifted for structures and 2×2 shifted for energies, which are extrapolated from a Gaussian smearing of 0.2 eV. Each energy had a search for lower electronic states. rev-vdW-DF2's also tested for a magnet, and the other methods have spin only where it found one. In a bond or a structure the slab's atoms are marked (s) and the layer's (l), and z is from the slab's highest atom under the layer alone. Atoms count as bonded within 1.22 times the sum of their covalent radii plus 0.1 Å, and hollows of different stacking aren't told apart. Wavenumbers are with the slab held still, so by the reduced mass the stretch of a bond to one of its atoms is too low, by up to about half where that atom is much the lighter. The layer is held still too, so the stretch of a heavy atom's bond to one of its light atoms can be several times too low. The layer's copies are spectators, and whatever the equation names is added to them. Every structure has that same count, which stay whole on the slab but are arranged anew, and its energy is taken against the layer alone, as its own search arranged it, which needn't be the lowest way. What is added can squeeze the spectators into the rest of a small cell, which can cost more than on a wide face at this coverage. Only a metal atom that is added, bare or in a complex, may bond to spectators, and not if one of its ligands is their like. Any other bond to one counts as another species, and so as another step. Whether such a layer would form, or last at a process's temperature, isn't tested here. Each reactant and product is at its lowest found, in a cell of its own with the whole layer.", "the_layer_alone_in_rev-vdW-DF2": {"copies_by_their_bonds": {"C to 1 Ru (×4)": 2}}, "search": "The learned potential PET-MAD began 18 scans and 40 guesses with the bonds half made, tried tops in 64 further arrangements of the spectators, and refined the lowest. DFT tried 3 of its lowest paths, and a lower one may exist. Moves between sites, of the spectators too, are taken to be faster than the step.", "known_errors": ["Against 15 barriers of small molecules on Ru, Rh, Ir and NiAl, derived from measurements (three are those of functionals that match molecular beams, one of them RPBE), the mean absolute error was 0.41 eV (46% of the mean size) in rev-vdW-DF2, 0.50 (55%) in r²SCAN+rVV10, 0.35 (39%) in optB88-vdW and 0.16 (18%) in RPBE. On average rev-vdW-DF2 put the 7 from the gas 0.56 eV (77%) too low, the 5 splittings on the surface 0.29 eV (31%) too low and the 3 recombinations 0.28 eV (22%) too high. In rev-vdW-DF2, 29 differences between them of over 0.2 eV (0.87 on average) were 58% off, and 86% had the right sign. So rev-vdW-DF2 missed our pass mark (0.2 eV and 25%, with differences under 50% off and 85% right in sign). RPBE met it. Trends between faces are barely tested. No measured case had a halogen, a precursor or a large ligand, or was on Mo or a silicide.", "That check is of clean faces. Among spectators only two values were checked, water's binding among O on Ru and CO's barrier to burning among O on Rh (with 0.44 of a layer, against the measured 0.5), and the mean absolute error was 0.18 eV (20% of the mean size) in rev-vdW-DF2, 0.33 (37%) in r²SCAN+rVV10, 0.18 (21%) in optB88-vdW and 0.27 (30%) in RPBE. These are too few for a pass.", "A lower arrangement may exist. A fragment that is no step's reactant has seldom had such a start.", "Of 161 random states and tops on covered faces, a search twice as long from another seed found one lower by over 0.1 eV for 29 (18%), by 1.12 eV at most, and only a higher one for 25. It found one for 1 of the 2 that had none.", "In 14 random cases with no spin in the narrower cells, VASP's r²SCAN+rVV10 gave the saddles' heights over their two ends within 0.008 eV of this program's on average (1.0% of their mean size), and 0.04 eV at worst."], "outcome": "The top is a saddle that was converged on DFT's forces, with a negative curvature along its mode. DFT relaxations from its two sides gave the structures before and after it. Those could stop at 0.05 eV/Å, so either may be a shelf and no true minimum.", "top_above_the_reactants_eV": {"covered": {"rev-vdW-DF2": 0.55, "r²SCAN+rVV10": 0.59, "optB88-vdW": 0.59, "RPBE": 0.53, "range": "0.06 eV, 11% of their mean size (0.04 eV without RPBE)"}, "clean": {"rev-vdW-DF2": 0.4, "r²SCAN+rVV10": 0.45, "optB88-vdW": 0.46, "RPBE": 0.58}}, "top_above_the_free_molecule_eV": {"covered": {"rev-vdW-DF2": -0.26, "r²SCAN+rVV10": -0.36, "optB88-vdW": -0.26, "RPBE": 0.39, "range": "0.75 eV, 236% of their mean size (0.10 eV without RPBE)", "signs": "differ, but only by RPBE's"}, "clean": {"rev-vdW-DF2": -0.62, "r²SCAN+rVV10": -0.74, "optB88-vdW": -0.58, "RPBE": 0.17}}, "top_above_the_products_eV": {"covered": {"rev-vdW-DF2": 1.45, "r²SCAN+rVV10": 1.58, "optB88-vdW": 1.47, "RPBE": 1.3, "range": "0.28 eV, 19% of their mean size (0.13 eV without RPBE)"}, "clean": {"rev-vdW-DF2": 1.23, "r²SCAN+rVV10": 1.34, "optB88-vdW": 1.29, "RPBE": 1.33}}, "reaction_energy_eV": {"covered": {"rev-vdW-DF2": -0.9, "r²SCAN+rVV10": -0.99, "optB88-vdW": -0.88, "RPBE": -0.77, "range": "0.22 eV, 25% of their mean size (0.11 eV without RPBE)", "signs": "agree"}, "clean": {"rev-vdW-DF2": -0.82, "r²SCAN+rVV10": -0.89, "optB88-vdW": -0.83, "RPBE": -0.75}}, "rise_of_the_top_from_the_clean_face_eV": {"rev-vdW-DF2": 0.36, "r²SCAN+rVV10": 0.38, "optB88-vdW": 0.32, "RPBE": 0.22, "range": "0.16 eV, 50% of their mean size (0.06 eV without RPBE)", "signs": "agree"}, "rates": {"about": "By transition-state theory, at kT/h over the highest in free energy of the top and the two sides, with no tunnelling, diffusion or count of equivalent paths. Where two fragments meet, a constant is per site, and is to be multiplied by both coverages. The adsorbate's atoms vibrate harmonically on a rigid slab, with imaginary modes and those under 50 cm⁻¹ raised to that, which understates the entropy of what is loosely bound. They leave out the layer's own vibrations and the entropy of its arrangements.", "°C": [200, 300, 400], "forward": {"rev-vdW-DF2_zero_point_change_to_the_top_eV": -0.21, "rev-vdW-DF2_prefactor_over_the_top_at_300_°C_per_s": "5.4e+12", "log10_rate_constant_per_s": {"rev-vdW-DF2": [9.0, 9.7, 10.2], "r²SCAN+rVV10": [8.7, 9.4, 10.0], "optB88-vdW": [8.7, 9.4, 10.0], "RPBE": [9.3, 9.9, 10.4], "range": [0.6, 0.5, 0.4], "range_without_RPBE": [0.3, 0.3, 0.2]}}, "backward": {"rev-vdW-DF2_zero_point_change_to_the_top_eV": -0.07, "rev-vdW-DF2_prefactor_over_the_top_at_300_°C_per_s": "1.9e+13", "log10_rate_constant_per_s": {"rev-vdW-DF2": [-1.5, 1.1, 3.0], "r²SCAN+rVV10": [-2.9, 0.0, 2.0], "optB88-vdW": [-1.7, 1.0, 2.9], "RPBE": [0.1, 2.5, 4.1], "range": [3.0, 2.5, 2.1], "range_without_RPBE": [1.4, 1.1, 1.0]}}, "from_the_gas": {"about": "Of an ideal gas that is trapped at every collision, and then either leaves or takes this step, on 15 sites a nm². It assumes a free way to where the path begins, which may be a ready hole in the layer, so the real chance may be orders of magnitude lower.", "collisions_per_site_and_s_at_10_Pa": [14000.0, 13000.0, 12000.0], "log10_chance_per_collision_if_the_way_in_is_free": {"rev-vdW-DF2": [-0.1, -0.2, -0.4], "r²SCAN+rVV10": [0.0, 0.0, -0.1], "optB88-vdW": [-0.1, -0.2, -0.4], "RPBE": [-6.1, -5.5, -5.1], "range": [6.1, 5.5, 5.0], "range_without_RPBE": [0.1, 0.2, 0.3]}}}, "in_rev-vdW-DF2": {"apart": {"CH3OH*": "O to 1 Ru", "CH3O*": "O to 2 Ru", "H*": "H to 3 Ru"}, "along_the_path": {"before": {"eV_against_the_top_on_the_structures_mesh": -0.52, "parting_O5–H6_Å": 0.98, "bonded": "O to 1 Ru"}, "top": {"eV_against_the_top_on_the_structures_mesh": 0.0, "parting_O5–H6_Å": 1.37, "bonded": "O to 1 Ru; H to 2 Ru"}, "after": {"eV_against_the_top_on_the_structures_mesh": -1.39, "parting_O5–H6_Å": 3.05, "bonded": "O to 2 Ru; H to 3 Ru"}}, "at_the_top": {"bonds_to_the_slab_Å": {"O5–Ru(s)": [2.08], "H6–Ru(s)": [1.88, 1.98]}, "own_bonds_Å": {"C1–H2": 1.11, "C1–H3": 1.1, "C1–H4": 1.1, "C1–O5": 1.42}, "bader_charge_e": -0.34, "bader_charges_e": {"C1": 0.48, "H2": 0.0, "H3": 0.01, "H4": 0.01, "O5": -0.97, "H6": 0.13}, "work_function_eV": {"the_layer_alone": 4.21, "with_it": 4.2}, "wavenumbers_cm-1": "1077i 61 89 145 198 218 375 652 936 992 1119 1126 1401 1416 1423 2859 2928 2966", "to_the_nearest_spectators_Å": ["H2–H(l) 2.39", "O5–H(l) 3.86"], "structure_Å": "C1 0.00 0.00 2.67; H2 0.98 -0.11 2.17; H3 -0.31 1.06 2.59; H4 0.10 -0.28 3.73; O5 -0.97 -0.85 2.06; H6 -0.37 -1.83 1.31; Ru(s) -1.41 -0.74 0.03; Ru(s) 0.01 -3.14 0.02; H(l) 3.26 -0.86 2.07; H(l) -3.09 -4.01 2.73"}}, "notes": ["Some of the clean face's values are from a cell of another width."], "doubts": ["The barrier to getting through the layer from the gas has no estimate here, and may be what limits this step."], "run_times": ["a search for a fragment's layers with the learned potential PET-MAD (198 atoms): 7,000 s on 16 vCPUs (AMD EPYC).", "anneals by molecular dynamics, and relaxations with a learned potential, and not DFT (128 atoms): 88 s on one shared H100.", "relaxations with a learned potential, and not DFT (128 atoms): 2 s on one shared H100.", "rev-vdW-DF2 relaxation of a slab in our DFT code, 4 runs (128 atoms): 254 to 761 s each on 16 vCPUs (AMD EPYC).", "rev-vdW-DF2 single point on a slab in our DFT code, with a search for lower electronic states, 3 runs (128 to 134 atoms): 129 to 760 s each on 16 vCPUs (AMD EPYC, Intel Xeon).", "a search for a fragment's poses with the learned potential PET-MAD (106 atoms): 294 s on 16 vCPUs (Intel Xeon).", "a search for a step's saddles with the learned potential PET-MAD, 2 runs (106 to 134 atoms): 904 to 1,421 s each on 16 vCPUs (AMD EPYC, Intel Xeon).", "a search for a fragment's poses among spectators with the learned potential PET-MAD (134 atoms): 476 s on 16 vCPUs (Intel Xeon).", "rev-vdW-DF2 search for a saddle and its ends in our DFT code, with the learned potential PET-MAD choosing the steps (134 atoms): 2,223 s on 16 vCPUs (AMD EPYC).", "r²SCAN+rVV10 single point on a slab in our DFT code, with a search for lower electronic states, 2 runs (128 to 134 atoms): 284 to 550 s each on 16 vCPUs (AMD EPYC, Intel Xeon).", "optB88-vdW single point on a slab in our DFT code, with a search for lower electronic states, 2 runs (128 to 134 atoms): 104 to 140 s each on 16 vCPUs (AMD EPYC).", "RPBE single point on a slab in our DFT code, with a search for lower electronic states, 2 runs (128 to 134 atoms): 68 to 81 s each on 16 vCPUs (AMD EPYC, Intel Xeon).", "rev-vdW-DF2 force constants of an adsorbate by finite differences in our DFT code (134 atoms): 1,904 s on 16 vCPUs (Intel Xeon)."]}